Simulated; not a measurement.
{"formula": "BaGa7", "space_group": "C2/m", "property": "Bader charges", "method": {"name": "r²SCAN, with Bader's analysis of the density", "program": "our DFT code", "known_error": "In our tests on over 100 crystals, our DFT code's and VASP's mean charges of an element differed by 0.01 e in the median, and by about 0.3 e at most, in perchlorates, where our DFT code's match a calculation with all the electrons."}, "notes": ["Sites are numbered by element in the order of the structure's list, and are given only where an element's atoms differ by 0.05 e or more.", "A Bader charge is not an oxidation state: in a salt it's usually smaller, and in an alloy it also counts how the atoms share the space.", "Our own script averages the atoms' charges, and gives any maximum of the density on a bond between two like atoms of a non-metal or metalloid to those atoms.", "Electrons between the atoms, as in an electride, count as an atom's unless the density has a maximum there."], "values": {"mean_charges_e": {"Ba": 1.27, "Ga": -0.18}, "charges_of_unlike_sites_e": {"Ga1": -0.27, "Ga2": -0.16, "Ga3": -0.17}, "mean_basin_volumes_Å3": {"Ba": 27.4, "Ga": 20.9}}, "structure": {"cell": {"a": 10.832, "b": 6.975, "c": 5.029, "beta": 113.71}, "sites": [["Ba", "2a", 0, 0, 0], ["Ga", "2b", 0, 0.5, 0], ["Ga", "4i", 0.2576, 0, 0.7258], ["Ga", "8j", 0.1322, 0.3186, 0.6428]], "relaxed_in": "r²SCAN", "starting_structure": "a calculated one from the Alexandria database"}, "ground_state": {"method": "r²SCAN", "program": "our DFT code", "energy_above_hull_meV_per_atom": 107, "magnetic_order": "none"}, "run_times": {"this_property": ["Our DFT code, r²SCAN single point with Bader charges (8 atoms, 576 k-points): 13 s on 16 vCPUs (AMD EPYC)."]}}